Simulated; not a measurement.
{"formula": "Zr6Ir7Ga16", "space_group": "Fm-3m", "property": "shifts of the vibrations at Γ with pressure", "method": {"name": "harmonic modes at Γ, from force constants by perturbation theory in r²SCAN, in cells with 2% less and more volume, with the shape and atoms relaxed", "program": "The DFT code, with our own scripts for the modes and their slopes", "known_error": "In our only test on a metal, Sb, the slope was nearly twice the measured one, while in 14 insulators without moments, half of 62 measured slopes, all under 10 cm⁻¹ per GPa, were met within 0.4."}, "notes": ["A Grüneisen parameter is −d ln ν/d ln V, and a slope is that times the frequency over the bulk modulus, both at zero pressure and 0 K.", "A line whose frequency is imaginary or zero is given no shift.", "Under 50 cm⁻¹ neither a Grüneisen parameter nor a slope counts as a value, since a small error in the forces can change them much.", "In our tests, two codes' Grüneisen parameters differed by up to 0.15 for lines above 170 cm⁻¹, and mostly by up to 0.4 for those from 90 to 150, and none under 90 was compared. For a line near 90 cm⁻¹ that pressure softens fast, they were −5.9 and −4.4.", "A negative frequency is an imaginary one.", "The k-points can move a metal's low modes far: in our tests a denser mesh raised one by half in one metal, and made a large imaginary one real in another.", "The values leave out spin–orbit coupling."], "caution": "Some of these results are doubtful; see the notes after them.", "structure": {"cell": {"a": 12.337}, "sites": [["Zr", "24e", 0.3048, 0, 0], ["Ir", "4a", 0, 0, 0], ["Ir", "24d", 0, 0.25, 0.25], ["Ga", "32f", 0.1227, 0.1227, 0.1227], ["Ga", "32f", 0.3451, 0.3451, 0.3451]], "relaxed_in": "r²SCAN", "starting_structure": "a calculated one from the Materials Project"}, "values": {"highest_mode_slope_cm-1_per_GPa": null, "highest_mode_gruneisen_parameter": null, "least_gruneisen_parameter_of_modes_from_50_cm-1": null, "modes": [{"frequency_cm-1": -42, "symmetry": "Eg", "allowed_in": "Raman", "gruneisen_parameter": null, "slope_cm-1_per_GPa": null, "kinetic_energy_and_motion": "Zr 95%"}, {"frequency_cm-1": 41, "symmetry": "T1u", "allowed_in": "infrared", "gruneisen_parameter": null, "slope_cm-1_per_GPa": null, "kinetic_energy_and_motion": "Ir 77%"}, {"frequency_cm-1": 43, "symmetry": "T2u", "allowed_in": "neither Raman nor infrared", "gruneisen_parameter": null, "slope_cm-1_per_GPa": null, "kinetic_energy_and_motion": "Ir 88%"}, {"frequency_cm-1": 71, "symmetry": "T2u", "allowed_in": "neither Raman nor infrared", "gruneisen_parameter": null, "slope_cm-1_per_GPa": null, "kinetic_energy_and_motion": "Ir 56%, Ga 29%, Zr 16%"}, {"frequency_cm-1": 87, "symmetry": "Eu", "allowed_in": "neither Raman nor infrared", "gruneisen_parameter": null, "slope_cm-1_per_GPa": null, "kinetic_energy_and_motion": "Ir 81%, Ga 19%"}, {"frequency_cm-1": 93, "symmetry": "T1u", "allowed_in": "infrared", "gruneisen_parameter": null, "slope_cm-1_per_GPa": null, "kinetic_energy_and_motion": "Zr 46%, Ir 33%, Ga 21%"}, {"frequency_cm-1": 99, "symmetry": "T2g", "allowed_in": "Raman", "gruneisen_parameter": null, "slope_cm-1_per_GPa": null, "kinetic_energy_and_motion": "Ga 63%, Zr 37%"}, {"frequency_cm-1": 109, "symmetry": "A1g", "allowed_in": "Raman", "gruneisen_parameter": null, "slope_cm-1_per_GPa": null, "kinetic_energy_and_motion": "Zr 62%, Ga 38%"}, {"frequency_cm-1": 110, "symmetry": "T1u", "allowed_in": "infrared", "gruneisen_parameter": null, "slope_cm-1_per_GPa": null, "kinetic_energy_and_motion": "Ir 67%, Zr 28%"}, {"frequency_cm-1": 126, "symmetry": "T1u", "allowed_in": "infrared", "gruneisen_parameter": null, "slope_cm-1_per_GPa": null, "kinetic_energy_and_motion": "Ir 43%, Ga 36%, Zr 21%"}, {"frequency_cm-1": 127, "symmetry": "Eu", "allowed_in": "neither Raman nor infrared", "gruneisen_parameter": null, "slope_cm-1_per_GPa": null, "kinetic_energy_and_motion": "Ga 100%"}, {"frequency_cm-1": 130, "symmetry": "A2u", "allowed_in": "neither Raman nor infrared", "gruneisen_parameter": null, "slope_cm-1_per_GPa": null, "kinetic_energy_and_motion": "Ga 100%"}, {"frequency_cm-1": 130, "symmetry": "T1g", "allowed_in": "neither Raman nor infrared", "gruneisen_parameter": null, "slope_cm-1_per_GPa": null, "kinetic_energy_and_motion": "Ga 98%"}, {"frequency_cm-1": 138, "symmetry": "T1u", "allowed_in": "infrared", "gruneisen_parameter": null, "slope_cm-1_per_GPa": null, "kinetic_energy_and_motion": "Ir 83%, Ga 17%"}, {"frequency_cm-1": 145, "symmetry": "T2g", "allowed_in": "Raman", "gruneisen_parameter": null, "slope_cm-1_per_GPa": null, "kinetic_energy_and_motion": "Ga 96%"}, {"frequency_cm-1": 148, "symmetry": "T2u", "allowed_in": "neither Raman nor infrared", "gruneisen_parameter": null, "slope_cm-1_per_GPa": null, "kinetic_energy_and_motion": "Ga 39%, Zr 38%, Ir 22%"}, {"frequency_cm-1": 149, "symmetry": "A2u", "allowed_in": "neither Raman nor infrared", "gruneisen_parameter": null, "slope_cm-1_per_GPa": null, "kinetic_energy_and_motion": "Ir 97%"}, {"frequency_cm-1": 150, "symmetry": "T1g", "allowed_in": "neither Raman nor infrared", "gruneisen_parameter": null, "slope_cm-1_per_GPa": null, "kinetic_energy_and_motion": "Zr 63%, Ga 37%"}, {"frequency_cm-1": 161, "symmetry": "T1u", "allowed_in": "infrared", "gruneisen_parameter": null, "slope_cm-1_per_GPa": null, "kinetic_energy_and_motion": "Ga 69%, Ir 24%"}, {"frequency_cm-1": 165, "symmetry": "Eg", "allowed_in": "Raman", "gruneisen_parameter": null, "slope_cm-1_per_GPa": null, "kinetic_energy_and_motion": "Ga 96%"}, {"frequency_cm-1": 170, "symmetry": "T1u", "allowed_in": "infrared", "gruneisen_parameter": null, "slope_cm-1_per_GPa": null, "kinetic_energy_and_motion": "Ga 73%"}, {"frequency_cm-1": 173, "symmetry": "T2g", "allowed_in": "Raman", "gruneisen_parameter": null, "slope_cm-1_per_GPa": null, "kinetic_energy_and_motion": "Ga 98%"}, {"frequency_cm-1": 174, "symmetry": "T2u", "allowed_in": "neither Raman nor infrared", "gruneisen_parameter": null, "slope_cm-1_per_GPa": null, "kinetic_energy_and_motion": "Ga 57%, Ir 27%, Zr 16%"}, {"frequency_cm-1": 175, "symmetry": "A1g", "allowed_in": "Raman", "gruneisen_parameter": null, "slope_cm-1_per_GPa": null, "kinetic_energy_and_motion": "Ga 65%, Zr 35%"}, {"frequency_cm-1": 191, "symmetry": "A2u", "allowed_in": "neither Raman nor infrared", "gruneisen_parameter": null, "slope_cm-1_per_GPa": null, "kinetic_energy_and_motion": "Ga 97%"}, {"frequency_cm-1": 200, "symmetry": "T2g", "allowed_in": "Raman", "gruneisen_parameter": null, "slope_cm-1_per_GPa": null, "kinetic_energy_and_motion": "Ga 65%, Zr 35%"}, {"frequency_cm-1": 204, "symmetry": "A1g", "allowed_in": "Raman", "gruneisen_parameter": null, "slope_cm-1_per_GPa": null, "kinetic_energy_and_motion": "Ga 97%"}, {"frequency_cm-1": 220, "symmetry": "T1u", "allowed_in": "infrared", "gruneisen_parameter": null, "slope_cm-1_per_GPa": null, "kinetic_energy_and_motion": "Ga 50%, Zr 47%"}, {"frequency_cm-1": 236, "symmetry": "Eg", "allowed_in": "Raman", "gruneisen_parameter": null, "slope_cm-1_per_GPa": null, "kinetic_energy_and_motion": "Ga 100%"}, {"frequency_cm-1": 246, "symmetry": "Eu", "allowed_in": "neither Raman nor infrared", "gruneisen_parameter": null, "slope_cm-1_per_GPa": null, "kinetic_energy_and_motion": "Ga 81%, Ir 19%"}, {"frequency_cm-1": 251, "symmetry": "T1u", "allowed_in": "infrared", "gruneisen_parameter": null, "slope_cm-1_per_GPa": null, "kinetic_energy_and_motion": "Ga 78%"}, {"frequency_cm-1": 252, "symmetry": "T1g", "allowed_in": "neither Raman nor infrared", "gruneisen_parameter": null, "slope_cm-1_per_GPa": null, "kinetic_energy_and_motion": "Ga 66%, Zr 34%"}, {"frequency_cm-1": 253, "symmetry": "T2g", "allowed_in": "Raman", "gruneisen_parameter": null, "slope_cm-1_per_GPa": null, "kinetic_energy_and_motion": "Ga 78%, Zr 22%"}, {"frequency_cm-1": 271, "symmetry": "T2u", "allowed_in": "neither Raman nor infrared", "gruneisen_parameter": null, "slope_cm-1_per_GPa": null, "kinetic_energy_and_motion": "Ga 63%, Zr 30%"}], "bulk_modulus_GPa": 167}, "ground_state": {"method": "r²SCAN", "program": "dft", "energy_above_hull_meV_per_atom": 54, "magnetic_order": "none"}, "notes_on_the_results": {"notes": ["If it's really a metal, free electrons largely hide the infrared lines.", "An imaginary frequency means that in r²SCAN the crystal would distort along that vibration. Moving the atoms along the vibration at 42i cm⁻¹ would lower the space group to I4/mmm, or further, depending on how its components are combined.", "No shift counts as a value, since the structure is unstable as calculated.", "Its harmonic spectrum, by frozen waves, has a mode of 59i cm⁻¹ at X, so the crystal may distort at 0 K, and all of this is for the undistorted structure."]}, "run_times": {"this_property": ["r²SCAN relaxation in a fixed cell, 3 runs (29 atoms, 6×6×6 k-mesh): from 28 s (3 steps) to 38 s (4 steps) on 16 vCPUs (Intel Xeon), summing to 95 s.", "r²SCAN DFPT Γ-point phonons with their ground state, 2 runs (29 atoms, 6×6×6 k-mesh): 2.4 to 2.7 h each on 16 vCPUs (Intel Xeon).", "r²SCAN DFPT Γ-point phonons with their ground state (29 atoms, 6×6×6 k-mesh): 1.8 h on 32 vCPUs (Intel Xeon).", "Together these used 140 vCPU-hours."]}}